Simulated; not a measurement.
{"formula": "AgAlP2Se6", "space_group": "C2", "property": "second-order optical susceptibility", "method": {"name": "r²SCAN perturbation theory to third order, for the electrons at low frequency with the ions held, on the structure from r²SCAN+rVV10", "program": "The DFT code, with our own scripts for the figures over directions", "known_error": "In our tests on CdTe, ZnGeP₂, GaAs and ZnO, whose gaps in r²SCAN are under 1.5 eV, the largest entries were 1.2, 1.2, 1.35 and 3.2 times those measured with infrared light (ZnO's by Zu et al., arXiv:2304.14532), and a smaller entry was far rougher."}, "notes": ["The response has local fields but no excitons, and keeps r²SCAN's own gap, which is about 1.5 eV on its k-mesh, though a mesh can miss the band edges.", "d is half of χ⁽²⁾, in Voigt's notation with x along a, y along b and z normal to both. Symmetry, and Kleinman's at low frequency, gives the entries that aren't listed, and all change sign in the inverted crystal.", "A powder's d is Kurtz and Perry's root mean square over orientations, which ignores phase matching. The largest d is a size, without its sign.", "The remaining notes are on the crystal's structure and ground state.", "r²SCAN+rVV10 puts Cu's and Ag's filled d levels too high, so such a compound's gap is typically 0.6 to 1.1 eV too narrow, and can close."], "values": {"powder_d_pm_per_V": 52.8, "largest_d_with_pump_and_harmonic_polarised_alike_pm_per_V": 77.7, "light_polarised_for_that_d": "at θ = 90° from z and φ = 30° from x", "d_pm_per_V": {"d16": -77.3, "d22": 73.7, "d23": -3.15, "d14": -0.41}, "refractive_indices_for_light_polarised": {"along z": 2.215, "along a": 3.017, "along b": 3.023}, "miller_ratio_pm_per_V": 0.174}, "structure": {"cell": {"a": 6.341, "b": 10.994, "c": 7.059, "beta": 106.72}, "sites": [["Ag", "2a", 0, 0, 0], ["Al", "2a", 0, 0.6662, 0], ["P", "4c", 0.0528, 0.3334, 0.1644], ["Se", "4c", 0.2189, 0.5093, 0.2535], ["Se", "4c", 0.225, 0.6756, 0.7502], ["Se", "4c", 0.2465, 0.8146, 0.2508]], "relaxed_in": "r²SCAN+rVV10", "starting_structure": "a calculated one from the Materials Project"}, "ground_state": {"method": "r²SCAN+rVV10", "program": "dft", "energy_above_hull_meV_per_atom": 0, "magnetic_order": "none"}, "notes_on_the_results": {"notes": ["Miller's ratio is the powder's d over the cube of the mean linear susceptibility. The run bounds its own numerical error at 0.01 pm/V in an entry of d."]}, "run_times": {"this_property": ["r²SCAN DFPT Raman tensors and χ⁽²⁾ with their ground state (10 atoms, 4×4×4 k-mesh, 6×6×6 k-mesh for the density and further k-points of its own for the field's response): 7.8 min on 16 vCPUs (AMD EPYC)."]}}